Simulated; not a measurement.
{"material": "amorphous As₄₁Se₅₉", "family": "infrared chalcogenide glasses", "design": {"base": "Se", "second": "As", "second_percent": 41, "third": null, "third_percent": 0, "fourth": null, "fourth_percent": 0}, "nominal_atomic_percent": {"As": 41.0, "Se": 59.0}, "method": "One cell of this glass, which learned potentials quenched from the melt and DFT then relaxed. One cell's values scatter about the glass's. The melts were cooled under a load, which was chosen to bring six trial glasses near their measured densities. So fast a quench leaves more disorder than a real glass has, and the composition may really crystallise or unmix. VASP then calculated the cells in r²SCAN+rVV10 at one k-point, without spin. A cell counts as relaxed if no force is over 0.15 eV/Å. A learned potential proposes how the ions follow a strain or a field, and directions in which it slides are pinned. That can leave one cell's modulus a fifth too high. The moduli are Voigt's averages, an upper bound. Neighbours are counted within 0.4 Å of the sum of their covalent radii but not across four-membered rings, and their means are over the atoms. The mean bond length averages each kind of bond's median. The formation energy is from the elements' crystals and molecules, whose runs had their own cutoff and k-meshes, with no correction. The electrons' responses are plain r²SCAN's. The spectrum is of independent electrons on a finer mesh, with the empty bands raised by HSE06's shift. Tauc's line is fitted where α is 100,000 to 400,000 per cm. The index is at 1550 nm, from that spectrum alone. The index leaves out the defects' absorption, below the Tauc gap or under 0.25 eV in r²SCAN. A nearly gapless cell's index can be a fifth from the others'.", "check_against_measurements": {"summary": "Against measurements on chalcogenide films and glasses, this method's mean error, and its root-mean-square error in a change, were: density 3% low and 4% (32 cases, and 1 with no value); Young's modulus 14% low and 20% (32 cases); index 7% high and 11% (18 cases); dielectric constant κ 4% high and 24% (8 cases, and 2 with no value); Tauc gap 22% low and 29% (27 cases). Over amorphous materials of all sorts, they were 1% high and 2% for 50 bond lengths, and 1% high and 13% for 53 coordination numbers. Between like materials the Tauc gap did no better than predicting no change. There were too few cases to judge dielectric constant κ. No formation energy or thermal conductivity was compared.", "properties": {"density": {"bar": "met", "least_change_taken_as_resolved": "10%"}, "Young's modulus": {"bar": "missed, with an error in a change of 20%, against a bar of 13% and 44% for predicting no change", "least_change_taken_as_resolved": "22%"}, "refractive index": {"bar": "missed, with an error in a change of 11%, against a bar of 3.5% and 22% for predicting no change", "least_change_taken_as_resolved": "13%"}, "mean bond length": {"bar": "missed, with an error in a change of 2.7% among films, against a bar of 2% and 22% for predicting no change", "least_change_taken_as_resolved": "4%"}, "mean coordination number": {"bar": "missed, with an error in a change of 13% (15% among films), against a bar of 10% and 69% for predicting no change", "least_change_taken_as_resolved": "17%"}}, "failed": {"Tauc gap, between like materials": "an error in a change of 29%, against a bar of 9% and 24% for predicting no change"}}, "atoms_in_the_cell": {"As": 42, "Se": 60}, "density_g_per_cm3": 4.407, "youngs_modulus_gpa": 11.488, "mean_coordination": 2.412, "mean_bond_length_angstrom": 2.426, "formation_energy_ev_per_atom": -0.042, "bulk_modulus_gpa": 11.495, "shear_modulus_gpa": 4.308, "failures": [], "structure_from_the_learned_potential": {"cubic_cell_side_angstrom": 14.313, "positions_angstrom": {"As": [[13.585, 0.516, 4.167], [0.231, 8.605, 2.779], [2.684, 8.499, 9.148], [3.981, 14.231, 10.98], [8.077, 2.098, 10.886], [8.395, 7.45, 1.637], [5.715, 7.066, 7.175], [7.383, 5.05, 4.458], [11.639, 11.536, 10.156], [13.919, 4.047, 12.583], [3.612, 9.553, 2.465], [7.503, 5.958, 10.132], [12.558, 2.55, 8.407], [2.309, 10.99, 6.849], [12.374, 6.462, 4.42], [8.068, 0.312, 3.087], [12.04, 0.778, 11.998], [3.039, 5.627, 2.311], [2.211, 11.325, 1.345], [11.455, 13.289, 6.639], [1.781, 7.591, 12.57], [7.996, 11.833, 0.078], [6.077, 8.866, 13.792], [7.089, 3.364, 7.447], [7.871, 3.859, 2.329], [9.864, 4.626, 12.308], [2.127, 0.205, 2.123], [9.318, 10.682, 3.136], [5.188, 0.625, 1.424], [13.714, 9.872, 12.721], [0.519, 3.025, 2.327], [9.84, 10.318, 7.172], [7.182, 13.125, 9.585], [0.339, 13.265, 8.307], [2.676, 2.113, 13.681], [6.515, 10.745, 7.349], [5.801, 0.051, 7.833], [5.042, 4.135, 4.377], [12.481, 6.396, 8.085], [11.164, 11.679, 12.581], [10.271, 5.449, 7.474], [5.432, 6.15, 11.659]], "Se": [[4.646, 2.846, 0.565], [12.684, 3.568, 0.324], [13.108, 13.116, 12.859], [14.16, 10.764, 1.905], [13.147, 4.622, 9.515], [7.679, 3.626, 12.736], [7.508, 0.581, 0.754], [2.783, 12.609, 3.353], [11.158, 1.886, 13.995], [13.802, 7.539, 13.417], [13.746, 5.655, 6.211], [6.261, 13.986, 11.651], [8.204, 9.758, 13.065], [10.341, 8.563, 2.393], [4.914, 8.497, 11.653], [9.152, 12.585, 6.625], [2.12, 9.064, 4.256], [6.906, 7.205, 3.566], [3.492, 2.234, 11.426], [1.563, 1.031, 8.219], [1.816, 4.413, 13.495], [0.687, 5.383, 2.82], [2.253, 12.041, 9.071], [1.825, 10.006, 12.587], [5.866, 1.124, 3.724], [10.059, 12.106, 1.342], [14.019, 14.237, 1.856], [4.806, 3.508, 6.687], [0.569, 12.504, 6.027], [12.154, 10.992, 6.83], [2.207, 1.873, 3.845], [9.408, 13.263, 12.528], [9.302, 6.82, 11.416], [9.614, 5.35, 1.594], [10.025, 3.412, 10.217], [6.476, 6.439, 13.8], [10.96, 3.24, 6.736], [6.137, 2.867, 9.597], [3.816, 6.428, 8.513], [1.123, 8.939, 7.359], [14.226, 1.795, 11.751], [0.128, 2.288, 6.875], [1.095, 7.129, 10.293], [3.085, 7.693, 1.035], [4.694, 12.053, 14.115], [12.911, 2.808, 3.729], [3.688, 6.148, 4.563], [9.692, 10.241, 9.572], [7.729, 1.115, 6.839], [3.017, 13.258, 13.01], [4.908, 9.223, 6.42], [5.76, 11.2, 9.588], [11.411, 13.752, 4.259], [10.202, 6.719, 5.459], [13.24, 9.727, 10.359], [9.402, 2.312, 3.337], [7.092, 10.579, 2.338], [5.532, 12.604, 6.181], [12.915, 8.809, 4.53], [7.355, 7.901, 8.743]]}}, "structure_relaxed_by_dft": {"cubic_cell_side_angstrom": 14.376, "positions_angstrom": {"As": [[13.72, 1.044, 5.063], [0.297, 9.001, 3.066], [2.709, 8.254, 9.297], [4.075, 14.009, 11.047], [8.052, 2.119, 10.418], [8.746, 7.329, 1.048], [5.592, 7.253, 7.117], [7.671, 5.121, 4.027], [11.575, 10.958, 10.408], [13.598, 3.252, 12.755], [3.78, 9.352, 2.975], [7.253, 5.941, 10.125], [12.633, 3.253, 8.184], [2.305, 11.515, 8.541], [12.388, 7.246, 4.448], [8.143, 0.299, 2.852], [12.2, 14.326, 11.832], [3.096, 5.771, 2.157], [2.915, 11.324, 1.628], [11.309, 13.833, 7.557], [1.874, 7.299, 12.688], [7.318, 11.567, 13.965], [5.692, 8.346, 14.022], [7.152, 3.5, 7.265], [8.148, 3.87, 1.911], [9.883, 4.563, 11.952], [1.691, 14.301, 2.535], [9.336, 10.777, 2.681], [5.074, 0.665, 1.462], [13.675, 9.308, 13.336], [0.737, 3.047, 2.468], [10.52, 10.577, 6.856], [7.428, 13.352, 9.413], [0.292, 14.23, 7.92], [2.608, 1.86, 13.694], [6.795, 10.791, 7.184], [6.003, 0.121, 7.628], [5.29, 4.271, 3.983], [12.404, 7.056, 8.164], [11.277, 11.337, 13.863], [10.247, 6.081, 7.396], [5.274, 5.699, 11.768]], "Se": [[4.538, 2.807, 0.439], [12.609, 2.228, 0.336], [13.166, 12.821, 13.444], [0.542, 11.004, 1.683], [12.774, 5.19, 9.625], [7.796, 3.355, 12.473], [7.317, 0.358, 0.586], [3.278, 12.772, 3.512], [10.928, 1.454, 13.283], [13.906, 6.975, 13.691], [13.759, 6.424, 6.264], [6.446, 14.244, 11.468], [7.63, 9.413, 12.919], [10.525, 8.796, 1.879], [4.548, 8.03, 11.895], [9.293, 12.677, 6.791], [2.063, 9.325, 4.63], [7.12, 7.17, 2.893], [3.382, 1.911, 11.412], [1.531, 1.891, 8.331], [1.444, 3.968, 13.444], [0.892, 5.335, 3.06], [0.858, 12.962, 9.919], [1.574, 9.678, 12.488], [6.04, 1.231, 3.633], [10.385, 12.545, 1.379], [13.931, 13.631, 3.463], [4.96, 3.554, 6.264], [1.733, 12.815, 6.588], [12.577, 11.797, 7.172], [2.242, 1.795, 3.969], [9.89, 11.967, 11.98], [9.053, 6.78, 11.459], [10.026, 5.296, 1.322], [9.839, 3.629, 9.726], [6.202, 5.959, 13.981], [11.045, 3.974, 6.501], [6.008, 2.936, 9.306], [3.454, 6.443, 7.872], [1.022, 9.513, 8.086], [14.256, 1.196, 11.636], [0.403, 3.5, 7.017], [1.308, 6.656, 10.419], [2.769, 7.988, 1.257], [5.07, 11.269, 13.006], [13.048, 2.948, 3.718], [4.067, 6.354, 4.268], [9.979, 9.749, 9.085], [7.976, 1.268, 6.746], [3.58, 13.097, 13.269], [4.84, 9.488, 6.573], [6.217, 11.307, 9.465], [11.378, 0.533, 5.403], [10.147, 7.326, 5.368], [12.224, 8.884, 11.423], [9.609, 2.216, 2.864], [7.04, 10.782, 1.899], [5.775, 12.69, 6.069], [12.883, 9.625, 4.577], [6.701, 8.052, 9.127]]}}, "run_times": ["melt and quench on a learned NEP in LAMMPS, and an anneal on PET-MAD-S 1.6, 6 runs (98 to 102 atoms): 763 to 797 s each on 4 vCPUs (Intel Xeon).", "r²SCAN+rVV10 relaxation in VASP, 6 runs (98 to 102 atoms): 481 to 1,914 s each on 16 vCPUs (AMD EPYC, Intel Xeon).", "r²SCAN response to a field in VASP, 4 runs (98 to 102 atoms): 1,562 to 3,164 s each on 16 vCPUs (AMD EPYC, Intel Xeon).", "r²SCAN+rVV10 force constants in VASP, 4 runs (98 to 102 atoms): 420 to 850 s each on 16 vCPUs (AMD EPYC, Intel Xeon).", "r²SCAN+rVV10 elastic constants in VASP, with no result: 609 s on 16 vCPUs (Intel Xeon).", "HSE06 levels in VASP, 4 runs (98 to 102 atoms): 153 to 207 s each on 16 vCPUs (AMD EPYC, Intel Xeon).", "r²SCAN optical spectrum in VASP, 4 runs (98 to 102 atoms): 365 to 640 s each on 16 vCPUs (AMD EPYC, Intel Xeon).", "r²SCAN+rVV10 elastic constants in VASP, 5 runs (98 to 102 atoms): 801 to 1,197 s each on 16 vCPUs (AMD EPYC, Intel Xeon)."]}